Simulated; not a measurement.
{"formula": "WS2", "space_group": "P6_3/mmc", "property": "point defect", "of": {"defect": "Ti on W's site"}, "method": {"name": "HSE06 supercell at one k-point, with the atoms relaxed from where r²SCAN+rVV10 left them after a search in PBEsol, and corrected for its size, with r²SCAN+rVV10's changes of energy in a larger supercell of 114 atoms", "program": "VASP 6.6.1, with our DFT code for the band gap and the permittivities, our DFT code for the step to the valence-band top and the gap's change on relaxing, and pydefect 0.10.1 for the correction", "known_error": "Twelve levels of V to Ni in five semiconductors, none an oxide or halide, lay 0.2 eV too near the valence band on average and up to 0.75; those tests had no larger supercell and no relaxation in the hybrid. This method failed a later check on 3d metals on a host atom's site, though it would have passed without the cases in Ge. It missed 10 of 29 measured levels, and we allowed at most a fifth. With each missed one put at a band edge, it was off by 22% of the gap on average, and a guess of mid-gap by 22%. That leaves out 16 more, which it hadn't settled or hadn't been run for. Of the 14 in hosts other than Ge it missed 1, and was off by 9%, against that guess's 22%. Any check of this hybrid's levels against measurement, here or in the notes, used r²SCAN's step from the supercell's highest filled level to the valence-band top. None was repeated with the hybrid's own step, which is used here. That step is calculated in our DFT code, and is taken to be the same in VASP."}, "notes": ["Charges from +2 to −2 were calculated, in a supercell of 54 atoms whose images lie 9.5 Å apart. There, at one mean-value k-point, away from Γ, VASP relaxed 20 defect structures with PBEsol, and then, with r²SCAN+rVV10, the best at each charge that the defect held. A relaxation stops, often at its first step in the second functional, once it is predicted to gain under 4 meV more in the first or 8 meV in the second, and that gain is counted. One that runs out of steps may have up to 50 meV left. The size correction (after Kumagai and Oba) uses a static permittivity of 5.4 to 13.3 by axis.", "Where Ti has a partly filled d or f shell, its levels are less sure, since its starting structures and spins come from semilocal functionals, and a hybrid too can misplace such a shell.", "Each charge's spin was chosen at a k-point that splits degenerate levels, and in PBEsol unless another came close there, so a higher one may be the true one. An electron that might trap itself beside it wasn't sought. Only the nearest neighbours are listed, so longer bonds may be left out.", "The remaining notes are on the crystal's structure and ground state.", "The gap in r²SCAN+rVV10 is typically 20 to 30% too narrow, by our tests."], "structure": {"cell": {"a": 3.17, "c": 12.492}, "sites": [["W", "2c", "1/3", "2/3", 0.25], ["S", "4f", "1/3", "2/3", 0.6249]], "relaxed_in": "r²SCAN+rVV10", "starting_structure": "a measured one from the Crystallography Open Database"}, "values": {"host_band_gap_eV": 1.55, "stable_charges": [0, -1, -2], "transition_levels": [{"charges": "0/-1", "above_valence_band_eV": 0.24, "below_conduction_band_eV": 1.3}, {"charges": "-1/-2", "above_valence_band_eV": 0.85, "below_conduction_band_eV": 0.7}], "capture_of_a_carrier": {"charge_before": -2, "captures": "hole", "zero_phonon_line_eV": 0.85, "relaxation_energy_eV": 0.02, "mean_phonon_energy_meV": null, "huang_rhys_factor": null, "classical_barrier_to_nonradiative_capture_eV": null, "emission_peak_if_radiative_eV": 0.83, "emission_width_at_300_K_eV": 0.07}}, "ground_state": {"method": "r²SCAN+rVV10", "program": "our DFT code", "energy_above_hull_meV_per_atom": 0, "magnetic_order": "none"}, "notes_on_the_results": {"notes": ["VASP then relaxed the perfect cell and five of the defect's structures in HSE06, on the same lattice but without dispersion forces. The perfect cell's atoms moved by up to 0.02 Å, which gained 0.13 eV, and the defect's structures were given the same moves beforehand. The valence-band top is the perfect cell's highest level, moved by HSE06's own step from its k-point to the true top. The gap of 1.55 eV is HSE06's by our DFT code on r²SCAN's structure, less the 0.03 eV by which relaxing narrowed it in the crystal's own cell. These values leave out spin–orbit coupling, which narrows the ground state's gap by 0.05 eV. The step from the perfect cell's highest filled level to the valence-band top is 0.39 eV, by two HSE06 runs in our DFT code: the relaxed perfect supercell at its one k-point, and the crystal's own cell on a k-mesh, with its atoms given that part of the supercell's moves which keeps the crystal's symmetry. Having only one k-point shifts that level, usually downwards through the exact exchange, and counting the step from it cancels that error.", "With r²SCAN+rVV10, VASP also relaxed the states that are stable or nearly so in a larger supercell, of 114 atoms whose images lie 13.8 Å apart, and corrected them likewise. That changed their energies by −0.04 eV at 0, −0.06 eV at −1 and −0.12 eV at −2. HSE06 wasn't run in that cell, and its energies at those charges are given the same changes.", "As the Fermi level rises through the gap, the defect's charge goes from 0 to −1, then −2. (0/−1) lies 0.24 eV above the valence-band top and 1.30 eV below the conduction-band bottom. (−1/−2) lies 0.85 eV above the valence-band top and 0.70 eV below the conduction-band bottom. No positive state was found to be stable in the gap (though the crossing (+1/0) lies only 0.45 eV inside the valence band).", "Counting from the valence-band top, the study from r²SCAN+rVV10's energies, in HSE06's gap of 1.58 eV on r²SCAN's structure, has (0/−1) at 0.34 eV; (−1/−2) at 0.85 eV.", "At a charge of 0, it has 6 S at 2.39 Å, where W had 6 S at 2.40 Å. At a charge of −1, with one unpaired electron and 82% of the atoms' spin on one Ti and six W, it has 6 S at 2.39 Å, where W had 6 S at 2.40 Å. At a charge of −2, it has 6 S at 2.39 Å, where W had 6 S at 2.40 Å.", "In HSE06 some of the charge is in a band at a charge of +2, so that state is left out.", "The defect's own relaxation in HSE06 gained 0.00 eV at +1, 0.00 eV at 0, 0.00 eV at −1 and 0.00 eV at −2.", "At a charge of −2 the defect can capture a hole from the valence-band top, which frees 0.85 eV. The atoms then move, by 1.0 amu^½ Å in mass-weighted distance, and give 0.02 eV to phonons, so the emission peaks at 0.83 eV. They relax too little within the cell for the phonons' energy to be told from noise, but by a classical estimate the band is 0.07 eV wide at half its height at 300 K. As it came, that energy is 45 meV, for a Huang–Rhys factor of 0.4, which is only for information. The two states' parabolas cross 10.0 eV up, which is the classical barrier to capture without light. Any error in HSE06's gap passes into these energies. This isn't the light of a transition within Ti's own d or f shells, which wasn't calculated. With so little relaxation the barrier can't be told from noise either. In our one test, HSE06 put the emission of C in GaN 0.6 eV too low.", "The functionals r²SCAN+rVV10 and HSE06 agree that this defect can turn negative (an acceptor level), and that it is stable at a charge of 0, −1 and −2. A level counts here however deep it is, and needn't dope the crystal. Of the levels that can be compared, (0/−1) differs most: r²SCAN+rVV10 and HSE06 put it 22% and 15% of the way up their gaps, and differ by 7% of the gap. These results aren't independent: the hybrid starts from r²SCAN+rVV10's structures and spins and tries no other charge, and r²SCAN+rVV10 takes HSE06's band edges. The defect wasn't calculated in DD-RSH-CAM."]}, "run_times": {"this_property": ["Our DFT code, r²SCAN single point, 2 runs (6 atoms): 5 s (98 k-points) and 5 s (432 k-points) on 4 vCPUs (AMD EPYC).", "Our DFT code, r²SCAN single point with band energies, 4 runs (6 atoms): from 4 s (98 k-points, bands at 7 k-points) to 5 s (98 k-points, bands at 21 k-points) on 4 vCPUs (AMD EPYC), summing to 18 s.", "Our DFT code, HSE06 single point with band energies (6 atoms, 243 k-points, bands at 4 k-points): 33 s on 16 vCPUs (AMD EPYC).", "Our DFT code, r²SCAN DFPT Γ-point phonons, permittivity and Born charges with their ground state (6 atoms, 243 k-points, further k-points of its own for the field's response): 18 s on 16 vCPUs (AMD EPYC).", "pydefect, finite-size charge corrections, 28 runs: 2 to 4 s each on 4 vCPUs, summing to 64 s.", "Our DFT code, HSE06 single point of the perfect supercell for the step to the valence-band top (54 atoms, 1 k-point): 24 s on 16 vCPUs (Intel Xeon).", "Our DFT code, HSE06 single point with band edges, on the relaxed atoms, for the step to the valence-band top (6 atoms, 162 k-points): 11 s on 16 vCPUs (Intel Xeon).", "Our DFT code, HSE06 single point with band edges for the step to the valence-band top (6 atoms, 162 k-points): 6 s on 16 vCPUs (Intel Xeon).", "Its runs, timed or not, include those on the perfect crystal, and the semilocal search for the defect's structures."]}}